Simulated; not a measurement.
{"formula": "CoPaTe2", "space_group": "P1", "property": "refractive index and optical absorption", "method": {"name": "r²SCAN+rVV10 by independent particles, moved to HSE06's gap, without excitons, local fields, phonons or spin–orbit coupling", "program": "dft", "known_error": "In our tests on 54 crystals with direct gaps over 1.2 eV, it missed the refractive index measured below the gap by 3% on average, while Abbe numbers were about a quarter too high, and absorption near the edge was often only half the measured."}, "notes": ["Local fields would lower the index and the absorption most for light polarised perpendicular to its layers. In our tests on four layered semiconductors, that index less the one within the layers was 0.2 to 0.6 too high, so a large birefringence may be half the real one, and a small one many times too small or of the wrong sign. If p, d or f levels of Pa and Te form a band edge, spin–orbit coupling mixes them, which can brighten a weak or forbidden transition, though not one that parity forbids, and can shrink the spread between polarisations. r²SCAN+rVV10 misplaces the f levels of Pa, so the transitions from or to them are unreliable.", "The onsets share the error of HSE06's gap. In our three tests on gaps that end in an empty f level, HSE06 without spin–orbit coupling lay 0 to 1.1 eV above the measured optical gap.", "Coordinates of k are in the reciprocal axes of the conventional cell.", "The remaining notes are on the crystal's structure and ground state.", "Few compounds of Pa have been made, so a missing competing phase is likelier than usual.", "The ground state's two gaps alone don't show whether spin–orbit coupling has inverted the bands.", "Without spin–orbit coupling, a narrow gap in r²SCAN+rVV10 of a compound of Sb, Te, Hg or Tl can be too wide as well as too narrow.", "With spin–orbit coupling a gap in r²SCAN+rVV10 is usually too narrow, unless the bands are inverted, so it needn't be nearer the real one than the gap without.", "r²SCAN puts the magnetic metals Cr, Fe and Co too low in energy beside many of their compounds, so this crystal's energy above the hull may be too high."], "caution": "Some of these results are doubtful; see the notes after them.", "values": {"refractive_index_at_long_wavelengths": 3.83, "electronic_permittivity": 14.7, "refractive_index_at_589_nm": 4.4, "refractive_index_at_589_nm_by_polarisation": {"at 33° from c": 4.01, "at 53° from b": 4.38, "at 39° from b": 4.8}, "birefringence_at_long_wavelengths": 0.518, "birefringence_at_589_nm": 0.784, "abbe_number": null, "onset_of_direct_absorption_at_1_per_μm_eV": 1.22, "onset_above_band_gap_eV": 0.25, "onset_of_direct_absorption_at_10_per_μm_eV": 1.54, "direct_absorption_at_589_nm_per_μm": 34, "efficiency_of_an_ideal_solar_cell_0.5_μm_thick_by_direct_absorption_percent": 25.2}, "structure": {"cell": {"a": 4.043, "b": 4.133, "c": 6.566, "alpha": 73.64, "beta": 83.33, "gamma": 87.28}, "sites": [["Co", "1a", 0, 0, 0], ["Pa", "1a", 0.667, 0.3018, 0.1308], ["Te", "1a", 0.1388, 0.6406, 0.3649], ["Te", "1a", 0.5563, 0.9589, 0.7602]], "relaxed_in": "r²SCAN+rVV10", "starting_structure": "a calculated one from the Alexandria database"}, "ground_state": {"method": "r²SCAN+rVV10", "program": "dft", "energy_above_hull_meV_per_atom": 101, "magnetic_order": "none"}, "notes_on_the_results": {"notes": ["Every transition is moved up by 0.44 eV, which makes the least direct gap 1.13 eV, as in HSE06. The band gap in HSE06 is 0.97 eV, and without phonons nothing is absorbed between the two.", "The transition across r²SCAN+rVV10's least direct gap, at a point near k = (0.13, 0.08, 0.08), is weak: its Kane energy 2|p|²/m is 0.07 eV, as a mean over polarisations. The first transition at that point whose mean Kane energy is 1 eV or more lies 2.35 eV higher.", "Some polarisation reaches 1 per μm at 1.16 eV, and at 1.26 eV all of them do, a spread of 0.10 eV. The first polarisation lies at 40° from c and the last at 31° from b, 75° apart.", "Up to 8 eV, the mean ε₂, smoothed by 0.1 eV, has a peak of 15 at 2.4 eV.", "Light of 589 nm lies above the direct gap, so the index there is the real part of a complex one, which we haven't tested and which can change fast with the wavelength. The mean index doesn't rise from 656 nm to 486, where it is 4.66 and 3.84, so it has no Abbe number.", "Sunlight (AM1.5G) offers 49.6 mA/cm² above the band gap of 0.97 eV, of which a film 500 nm thick on a mirror, with no reflection at its front, absorbs 40.2 by direct transitions. With only the radiative loss of a perfect absorber with that gap, a film's efficiency would be 25.2%.", "Spin–orbit coupling, which is left out, narrows the least direct gap by 0.26 eV, and may move the onsets by as much.", "If this gap lies between the filled and the empty d levels of Co, HSE06 may overstate it, since in pyrite it sets such levels over 1 eV farther apart than GW does (Zhang and Jiang, 2021, Front. Chem. 9, 747972). The onsets would then be too high, and the index too low."]}, "run_times": {"this_property": ["HSE06 single point with band energies (4 atoms, 150 k-points, bands at 13 k-points): 3.0 min on 16 vCPUs (Intel Xeon).", "HSE06 single point (4 atoms, 150 k-points): 63 s on 16 vCPUs (Intel Xeon).", "r²SCAN+rVV10 single point with independent-particle optics (4 atoms, 336 k-points, 168-point k-mesh for the optics, 68 bands, k·p interpolation between the k-points): 95 s on 4 vCPUs (Intel Xeon).", "r²SCAN+rVV10 single point with independent-particle optics (4 atoms, 336 k-points, 1 k-point for the optics, 24 empty bands): 90 s on 4 vCPUs (Intel Xeon).", "Together these used 78 vCPU-minutes."]}}